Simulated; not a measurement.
{"formula": "NaAuSnTe2", "space_group": "P2/c", "property": "Mössbauer parameters", "of": {"nucleus": "197Au"}, "method": {"name": "r²SCAN+rVV10", "program": "dft", "known_error": "Those of linear gold(I) were 11 to 38% too small, and those of square-planar gold(III) up to 1.9 mm/s off, most of all where the measured one is near zero."}, "notes": ["Spin–orbit coupling is left out, which can move the gradients at and beside Au, Sn and Te. In our tests it moved some heavy elements' by next to nothing, and Bi's in Bi₂Se₃ by over half.", "The line was fitted to shifts from −1.47 to +2.45 mm/s, so one outside that range may be further off."], "values": {"sites": {"Au": {"isomer_shift_mm_per_s": null, "quadrupole_splitting_mm_per_s": 3.59, "Vzz_1e21_V_per_m2": 30.7, "asymmetry": 0.8, "Vzz_axis": "at 89° to its shortest bond (to Te)"}}}, "structure": {"cell": {"a": 7.726, "b": 4.909, "c": 8.781, "beta": 115.02}, "sites": [["Na", "2e", 0, 0.2891, 0.25], ["Au", "2b", 0.5, 0.5, 0], ["Sn", "2f", 0.5, 0.8395, 0.25], ["Te", "4g", 0.2174, 0.2053, 1.0084]], "relaxed_in": "r²SCAN+rVV10", "starting_structure": "a calculated one from the Alexandria database"}, "ground_state": {"method": "r²SCAN+rVV10", "program": "dft", "energy_above_hull_meV_per_atom": 49, "magnetic_order": "none"}, "notes_on_the_results": {"notes": ["The parameters are for atoms at rest. Velocities are for the γ ray of 77.3 keV. The splitting has the sign of eQVzz, for the ground level's tabulated quadrupole moment Q of +547 mb (Stone, IAEA, INDC(NDS)-0833, 2021).", "At Au the isomer shift comes out as +2.70 mm/s.", "By Löwdin's projections in the DFT code, Au's d orbitals hold 9.66 electrons, and dxy + dx²−y² − (dxz + dyz)/2 − dz² is −0.19, with z along the axis of Vzz. These counts move charge from anions to cations, so they compare only between sites with like neighbours, and to about 0.03 electron. A positive imbalance makes Vzz more positive, but uneven p orbitals, which aren't counted, often outweigh it.", "The isomer shift is against a source in Pt, from the density at the nucleus by a straight line that is fitted to the measured shifts of 12 sites. It misses those by nearly a fifth of their range, so the shift isn't given as a value."]}, "run_times": {"this_property": ["r²SCAN+rVV10 single point with electric field gradients (10 atoms, 1,344 k-points): 75 s on 16 vCPUs (Intel Xeon).", "r²SCAN+rVV10 single point with electric field gradients on a coarser k-mesh as a check (10 atoms, 630 k-points): 2.4 min on 4 vCPUs (Intel Xeon).", "r²SCAN+rVV10 single point (10 atoms, 300 k-points): 23 s on 16 vCPUs (Intel Xeon).", "Together these used 36 vCPU-minutes."]}}